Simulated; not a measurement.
{"material": "rutile TiO₂ with 3 Si for Ti in 8 formula units, with its cations in a quasi-random order, stress-free", "wanted": "its energy against competing phases", "series": ["rutile TiO₂ with 3 M for Ti in 8 formula units, with its cations in a quasi-random order, stress-free: M changes", "rutile TiO₂ with n times 1 Si for Ti, with its cations in a quasi-random order, stress-free: the share changes"], "method": "Plane-wave PAW DFT in VASP 6.6.1 (a patched build, r10), at 0 K and without spin, in a neutral periodic cell, Ti₅Si₃O₁₆. It has a cutoff of 600 eV, mostly the GW potentials, a correction for Pulay stress, and 16 k-points, moved a quarter of a step off Γ. Its cations' order is the one in that cell whose pair correlations are nearest to a random alloy's. The learned potential PET-MAD searched for distortions from 34 shaken starts, and PBEsol relaxed its lowest minimum. As the cell repeats, its added Si atoms form endless rows of sites under 4.7 Å apart. Each functional relaxed the atoms and the lattice itself, and went on downhill wherever a vibration at Γ was unstable, alone or with a strain, whose stiffness was taken from the learned potential. So only distortions with this cell's period were tried. Each other phase has its own search and relaxations, in a cell and on a k-mesh of its own. The α-PbO₂-type and brookite cells had no test of their vibrations in DFT. HSE06's energies are for the r²SCAN+rVV10 structures, as PBEsol's on a fine k-mesh plus the hybrid's change from it on a coarse one.", "definitions": "A formula unit is that of the undoped host, TiO₂, with its share of any added or missing atoms. Energies have no zero-point or thermal part, and no surfaces. A cell's framework is the bonds of the cations on Ti's sites, up to 1.3 times each one's mean length. The cell counts as its phase while it keeps most of the ideal framework's bonds, gains few others, and keeps roughly its shape, so it may be tilted, distorted, or rebuilt around a dopant. Coordinations are Hoppe's effective ones.", "known_errors": ["Against measurements, where the first method is judged by marks that were set beforehand.", "The enthalpy from undoped rutile to anatase, brookite and α-PbO₂-type TiO₂, in r²SCAN+rVV10, PBEsol, the LDA and HSE06: 3 changes are off by 169%, 287%, 240% and 305% of their mean size (mark 50%); the sign is right in 0, 0, 0 and 0 of 3 (mark 100%). That misses.", "Every method here puts undoped anatase, brookite and α-PbO₂-type TiO₂ below rutile, though all three are measured to lie above it.", "In four cases, finer k-meshes moved these energies by up to 1.5 meV per formula unit (6% of that difference), and HSE06's by up to 4 meV (1% of that one).", "A doped cell is one arrangement, and not an average over them. So the arrangement, and the cell's shape, can decide the sign of a change, and of a trend with the share.", "The learned potential slightly favours polar forms. Of the first 135 cells that were searched again from another seed, two ended lower, by 1 and 4 meV per formula unit. "], "the anatase phase's energy over the rutile one's, in meV per formula unit": {"r²SCAN+rVV10": 46.7, "PBEsol": -8.2, "LDA": 22.9, "HSE06": -18.2, "methods_agree_on_the_sign": "no"}, "the α-PbO₂-type phase's energy over the rutile one's, in meV per formula unit": {"r²SCAN+rVV10": 31.8, "PBEsol": 28.5, "LDA": 18.4, "HSE06": 59.3, "methods_agree_on_the_sign": "yes"}, "the brookite phase's energy over the rutile one's, in meV per formula unit": {"r²SCAN+rVV10": 14.2, "PBEsol": -12.6, "LDA": -3.6, "HSE06": 0.8, "methods_agree_on_the_sign": "no"}, "changes": {"from": "rutile TiO₂, stress-free", "the anatase phase's energy over the rutile one's, in meV per formula unit": {"r²SCAN+rVV10": 51.0, "PBEsol": 54.6, "LDA": 57.5, "HSE06": 73.1, "methods_agree_on_the_sign": "yes"}, "the α-PbO₂-type phase's energy over the rutile one's, in meV per formula unit": {"r²SCAN+rVV10": 58.4, "PBEsol": 50.9, "LDA": 46.9, "HSE06": 65.5, "methods_agree_on_the_sign": "yes"}, "the brookite phase's energy over the rutile one's, in meV per formula unit": {"r²SCAN+rVV10": 29.9, "PBEsol": 28.7, "LDA": 27.8, "HSE06": 41.6, "methods_agree_on_the_sign": "yes"}}, "each_phase_in_r²SCAN+rVV10": {"rutile": {"space_group": "P-1", "a_b_c_A": [4.501, 4.506, 2.832], "volume_per_formula_unit_A3": 28.71, "mean_bond_A_and_coordination": {"Ti": [1.938, 5.7], "Si": [1.76, 5.3]}, "framework's_bonds": {"ideal": 48, "lost": 2, "new": 0}, "largest_shift_from_an_ideal_site_A": 0.29, "HSE06_gap_eV": 3.45}, "anatase": {"space_group": "P2", "a_b_c_A": [3.668, 3.668, 9.101], "volume_per_formula_unit_A3": 30.62, "mean_bond_A_and_coordination": {"Si": [1.795, 6.0], "Ti": [1.934, 5.9]}, "framework's_bonds": {"ideal": 48, "lost": 0, "new": 0}, "largest_shift_from_an_ideal_site_A": 0.18, "HSE06_gap_eV": 3.65}, "α-PbO₂-type": {"space_group": "P1", "a_b_c_A": [4.409, 5.349, 4.699], "volume_per_formula_unit_A3": 27.69, "mean_bond_A_and_coordination": {"Si": [1.789, 5.5], "Ti": [1.928, 5.6]}, "framework's_bonds": {"ideal": 48, "lost": 1, "new": 0}, "largest_shift_from_an_ideal_site_A": 0.19, "HSE06_gap_eV": 3.97}, "brookite": {"space_group": "P1", "a_b_c_A": [8.884, 5.238, 4.965], "volume_per_formula_unit_A3": 28.88, "mean_bond_A_and_coordination": {"Ti": [1.931, 5.8], "Si": [1.797, 5.9]}, "framework's_bonds": {"ideal": 48, "lost": 0, "new": 0}, "largest_shift_from_an_ideal_site_A": 0.21, "HSE06_gap_eV": 4.03}}, "run_times": ["a search with the learned potential PET-MAD, 4 runs (24 atoms): 71 to 154 s each on 16 vCPUs (AMD EPYC).", "PBEsol relaxation in VASP, 8 runs (24 atoms): 53 to 312 s each on 16 vCPUs (AMD EPYC, Intel Xeon).", "PBEsol forces on displaced atoms in VASP, 9 runs (24 atoms): 514 to 1,267 s each on 16 vCPUs (AMD EPYC, Intel Xeon).", "r²SCAN+rVV10 relaxation in VASP, 5 runs (24 atoms): 347 to 1,289 s each on 16 vCPUs (AMD EPYC).", "PBEsol permittivity and Born charges by perturbation theory in VASP, 3 runs (24 atoms): 578 to 918 s each on 16 vCPUs (AMD EPYC).", "r²SCAN+rVV10 forces on displaced atoms in VASP, 10 runs (24 atoms): 363 to 1,378 s each on 16 vCPUs (AMD EPYC, Intel Xeon).", "r²SCAN+rVV10 relaxation under constant forces in VASP (24 atoms): 828 s on 16 vCPUs (Intel Xeon).", "r²SCAN+rVV10 levels on a fine mesh in VASP (24 atoms): 313 s on 16 vCPUs (Intel Xeon).", "PBEsol relaxation under constant forces in VASP (24 atoms): 300 s on 16 vCPUs (AMD EPYC).", "PBEsol levels on a fine mesh in VASP, 5 runs (24 atoms): 173 to 243 s each on 16 vCPUs (AMD EPYC).", "LDA relaxation in VASP, 4 runs (24 atoms): 47 to 478 s each on 16 vCPUs (AMD EPYC, Intel Xeon).", "LDA forces on displaced atoms in VASP, 5 runs (24 atoms): 103 to 500 s each on 16 vCPUs (AMD EPYC, Intel Xeon).", "LDA permittivity and Born charges by perturbation theory in VASP (24 atoms): 585 s on 16 vCPUs (Intel Xeon).", "LDA relaxation under constant forces in VASP (24 atoms): 232 s on 16 vCPUs (AMD EPYC).", "LDA levels on a fine mesh in VASP (24 atoms): 188 s on 16 vCPUs (Intel Xeon).", "HSE06 single point in VASP, 4 runs (24 atoms): 460 to 637 s each on 32 vCPUs (AMD EPYC, Intel Xeon).", "dielectric-dependent hybrid single point in VASP (24 atoms): 438 s on 32 vCPUs (AMD EPYC)."]}